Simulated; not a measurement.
{"formula": "Co2FeGa", "space_group": "Fm-3m", "property": "magnetic moments under pressure", "method": {"name": "r²SCAN, from cells of slightly less and more volume with the shape and atoms relaxed, at 0 K", "program": "dft", "known_error": "In our tests of r²SCAN on three strongly magnetic metals, the net moment's fall with pressure was within 12% of the measured one in two of them, but three times too small in YFe₂, and in 29 crystals whose d ln m/d ln V was 1 or more, another meta-GGA found no magnetic order in half, and typically differed by a factor of two in the rest."}, "notes": ["The remaining notes are on the crystal's structure and ground state.", "r²SCAN can give a metal moments that are too large, or that the real one lacks, and can choose the wrong order."], "values": {"log_moment_slope_with_log_volume": 0.58, "hydrostatic_bulk_modulus_GPa": 201}, "structure": {"cell": {"a": 5.671}, "sites": [["Co", "8c", 0.25, 0.25, 0.25], ["Fe", "4a", 0, 0, 0], ["Ga", "4b", 0.5, 0.5, 0.5]], "relaxed_in": "r²SCAN", "starting_structure": "a measured one from the Crystallography Open Database"}, "ground_state": {"method": "r²SCAN", "program": "dft", "energy_above_hull_meV_per_atom": 0, "magnetic_order": "ferromagnetic"}, "notes_on_the_results": {"notes": ["With 2% less and more volume (steps of 0.02 in ln V), and the shape and atoms relaxed, in the same magnetic order, the pressure changes by +4.24 and −3.82 GPa, which is a bulk modulus of 201 GPa.", "The integral of the spin density's size, which is 1.53 μB per atom, changes by −1.10% when squeezed and by +1.22% when stretched, so d ln m/d ln V is 0.58. The net moment changes by −0.036 and +0.044 μB per formula unit."]}, "run_times": {"this_property": ["r²SCAN relaxation in a fixed cell, 3 runs (4 atoms, 17×17×17 k-mesh, spin-polarised, 1 step): 13 to 20 s each on 16 vCPUs, summing to 50 s."]}}